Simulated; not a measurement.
{"formula": "BaSr3Sb2O", "space_group": "I4mm", "property": "large polarons", "method": {"name": "r²SCAN+rVV10, by Fröhlich's model and Feynman's solution of it, from the band masses, the Born charges and the vibrations at Γ, with the response to a field in r²SCAN", "program": "dft", "known_error": "In our tests on six simple semiconductors and halides, the electrons' coupling lay within 20% of the value that follows from measurements in five (listed by Devreese, arXiv:cond-mat/0004497) and was half of it in CuCl (whose measured phonon we took from memory), and holes, edges of d or f bands and compounds of Pb, Bi or Po weren't tested."}, "notes": ["Spin–orbit coupling is left out. Where an edge is made of the levels of Sb, other than s levels, it can change that carrier's mass severalfold, and the other values change with the mass.", "Masses are in electron masses, at the polar phonons' energy from each band edge, and α is the Fröhlich coupling. The model leaves out short-range forces, which can trap a carrier whatever its α.", "Here k is in the reciprocal vectors of the cell that is given.", "The remaining notes are on the crystal's structure and ground state.", "Without spin–orbit coupling, a narrow gap in r²SCAN+rVV10 of a compound of Sb, Te, Hg or Tl can be too wide as well as too narrow.", "With spin–orbit coupling a gap in r²SCAN+rVV10 is usually too narrow, so it needn't be nearer the real one than the gap without."], "caution": "Some of these results are doubtful; see the notes after them.", "structure": {"cell": {"a": 5, "c": 17.686}, "sites": [["Ba", "2a", 0, 0, 0], ["Sr", "2a", 0, 0, 0.3366], ["Sr", "4b", 0, 0.5, 0.1767], ["Sb", "2a", 0, 0, 0.5397], ["Sb", "2a", 0, 0, 0.8085], ["O", "2a", 0, 0, 0.1905]], "relaxed_in": "r²SCAN+rVV10", "starting_structure": "a calculated one, made by putting other elements into a structure from the Materials Project or the Crystallography Open Database and relaxing it with the learned potential PET-OMat"}, "values": {"electron_frohlich_coupling": 0.96, "electron_polaron_binding_meV": 23, "electron_polaron_mass_m_e": 0.28, "hole_frohlich_coupling": 1.3, "hole_polaron_binding_meV": 32, "hole_polaron_mass_m_e": 0.44, "mean_longitudinal_polar_phonon_meV": 24}, "ground_state": {"method": "r²SCAN+rVV10", "program": "dft", "energy_above_hull_meV_per_atom": 0, "magnetic_order": "none"}, "notes_on_the_results": {"notes": ["ε∞ is 7.38 and ε₀ is 17.2, and 1/ε∞ − 1/ε₀, as a mean over directions, is 0.0774. The longitudinal polar modes that screen most lie between 15 and 40 meV.", "Electrons, at the zone-boundary point k = (0, 0, 1): the conductivity mass is 0.23, and α uses ⟨√m⟩² = 0.26. Summed over the polar modes, α is 0.96, and with a mean phonon of 24 meV the length √(ħ/2mω) is 24.8 Å. The polaron is bound by 23.4 meV, and its mass is 0.28. With the band's anisotropy, the coupling adds to the polaron's mass, to first order, as α = 1.11 would in a round band. By direction and band, the masses run from about 0.16 to 0.93 or more, so one mass stands for them only roughly.", "Holes, at the zone-boundary point k = (0, 0, 1): the conductivity mass is 0.32, and α uses ⟨√m⟩² = 0.47, over 2 bands. Summed over the polar modes, α is 1.30, and with a mean phonon of 24 meV the length √(ħ/2mω) is 18.4 Å. The polaron is bound by 31.7 meV, and its mass is 0.44. With the band's anisotropy, the coupling adds to the polaron's mass, to first order, as α = 1.66 would in a round band. By direction and band, the masses run from about 0.12 to 5.5 or more, so one mass stands for them only roughly. The band is no ellipsoid, and by a rough estimate its warping could change the polaron's mass by a tenth to a fifth.", "Each band within 0.12 eV of an edge is calculated out to 0.4 Å⁻¹ from it, and interpolated smoothly between the calculated directions. The conductivity mass is from the carriers' mean squared speed in those bands, by Boltzmann's weights. Their kT is set to two fifths of the phonons' energy, so that a parabolic band's current would be carried at that energy.", "For the coupling and the range of masses, a band is taken as a parabola in each direction, which understates α and the polaron's mass where it flattens further out. Where it doesn't reach the phonons' energy, the parabola is fitted where it comes nearest to that, and is rough. In the coupling, a split-off band counts by its Boltzmann factor at 300 K, or is left out if it's over 0.04 eV away and flat in some direction. A polaron's mass is the conductivity mass times the factor that Feynman's whole solution gives for the ellipsoid that best fits its band.", "With so narrow a calculated gap, ε∞ and a light band's mass can be far off, and the polarons' values with them."]}, "run_times": {"this_property": ["r²SCAN+rVV10 finite-difference Γ-point phonons with their ground state (7 atoms, 100 k-points): 40 s on 16 vCPUs (AMD EPYC).", "r²SCAN DFPT permittivity and Born charges with their ground state (7 atoms, 100 k-points, further k-points of its own for the field's response): 35 s on 16 vCPUs (AMD EPYC).", "r²SCAN+rVV10 single point with band energies (7 atoms, 75 k-points, bands at 49 k-points): 20 s on 4 vCPUs (AMD EPYC).", "r²SCAN+rVV10 single point with band energies (7 atoms, 75 k-points, bands at 169 k-points): 33 s on 4 vCPUs (Intel Xeon).", "Together these used 24 vCPU-minutes."]}}